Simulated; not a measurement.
{"formula": "Cs2HfW3O12", "space_group": "C2", "property": "band gap", "method": {"name": "HSE06, without phonons or spin–orbit coupling, but for the values that name the coupling", "program": "dft"}, "notes": ["The change that spin–orbit coupling makes to the gap is from HSE06 made self-consistent with it.", "Coordinates of k are in the reciprocal axes of the conventional cell."], "caution": "The crystal's structure or ground state is in some doubt; see the notes after the results.", "structure": {"cell": {"a": 12.866, "b": 7.459, "c": 7.364, "beta": 125.65}, "sites": [["Cs", "4c", 0.1289, 0, 0.8803], ["Hf", "2a", 0, 0.4689, 0], ["W", "2b", 0, 0.5156, 0.5], ["W", "4c", 0.2471, 0.2598, 0.5148], ["O", "4c", 0.0623, 0.4699, 0.7969], ["O", "4c", 0.1277, 0.3028, 0.5644], ["O", "4c", 0.122, 0.6722, 0.5553], ["O", "4c", 0.1344, 0.277, 0.2031], ["O", "4c", 0.1311, 0.6656, 0.203], ["O", "4c", 0.1893, 0.9826, 0.4387]], "relaxed_in": "r²SCAN", "starting_structure": "a calculated one from the Materials Project"}, "values": {"band_gap_eV": 4.41, "gap_type": "indirect, but nearly direct", "valence_top_at": "zone-boundary point k = (0, 0, 0.5)", "conduction_bottom_at": "zone-boundary point k = (1, 0, 0)", "least_direct_gap_eV": 4.43, "least_direct_gap_at": "zone-boundary point k = (1, 0, 0)", "band_gap_with_spin_orbit_eV": 4.35, "gap_type_with_spin_orbit": "indirect", "least_direct_gap_with_spin_orbit_eV": 4.4}, "measured": ["Measured on CsHf0.5W1.5O6 (alloy, Fd-3m): band gap 3.5 eV (diffuse reflectance)."], "ground_state": {"method": "r²SCAN", "program": "dft", "energy_above_hull_meV_per_atom": 0, "band_gap_eV": 3.4, "band_gap_with_spin_orbit_eV": 3.34, "magnetic_order": "none"}, "notes_on_the_results": {"notes": ["The remaining notes are on the crystal's structure and ground state.", "Learned potentials relaxed some other structures of this formula and put them higher, and DFT didn't calculate them, so one may still be lower."], "on_the_method": {"known_error": "In our tests on 35 oxides of early transition metals to which it gave over 4 eV, HSE06's gap was always wider than the measured one, mostly an edge of absorption, by 1.0 eV on average."}}, "run_times": {"this_property": ["HSE06 single point with band energies, 2 runs (18 atoms): 28 s (16 k-points, bands at 3 k-points) and 31 s (3×3×3 k-mesh, bands at 5 k-points) on 16 vCPUs (Intel Xeon).", "HSE06+SOC single point with band energies (18 atoms, 16 k-points, bands at 3 k-points): 94 s on 32 vCPUs (Intel Xeon).", "Together these used 66 vCPU-minutes."]}}